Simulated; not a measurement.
{"material": "amorphous SiO₂/largely crystalline HfO₂ with an oxide layer of 50% Ca and 50% Sr", "family": "dipole layers between amorphous silica and largely crystalline hafnia", "design": {"dopant": "Sr", "codopant": "Ca", "share": 50}, "added_cations_1e14_per_cm2": {"Ca": 3.63, "Sr": 3.63}, "method": "Learned potentials made this structure. NEP89 quenched the two films, and PET-MAD relaxed them, and then, with every mass set to 25 u, melted the middle of the stack at 5000 K, held it at 3200 K for 4.5 ps, cooled it to 1400 K in 9 ps and then to 100 K, and relaxed it. r²SCAN at 500 eV (PAW, Γ point, dipole correction) then relaxed it for up to 12 steps, towards 0.12 eV/Å. Atoms tagged 0 stayed where the potentials put them, and those tagged 2 moved as one body. The undoped stacks' and crystalline oxides' values were calculated beforehand in the DFT code, with the same PAW files. A threshold shift is the vacuum step of a blank, which is the same stack with a layer of HfO₂, less this stack's.", "check_against_measurements": "This method missed its check: for six elements, differences between mean shifts were 0.32 V off, where 0.25 was allowed and predicting no change gives 0.44. That supports a large change's direction, and not its size. The other quantities are unchecked. No measured shift was compared for Ca. Measured with Sr alone, in other stacks: the most negative of five caps of unknown dose (Kirsch et al., Applied Physics Letters, 2008), whose shifts were 0.25 to 0.6 V in size (Sivasubramani et al., VLSI Symposium 2007).", "limits": "There is no silicon channel, gate metal or fixed charge, and the layer was put at the interface by hand. The potentials have no explicit long-range electrostatics. PET-MAD's energies favour large dipoles more than r²SCAN's do, so it probably exaggerates differences between layers. The slab's free faces can set its gap. The melt's height is fixed by an assumed volume for each oxide, which the added thickness mostly repeats.", "note": "This is one small glass. Its step scatters from glass to glass by 0.6 to 1.2 V, depending on the layer, so only the mean of many is a prediction. A state's shares are as the DFT code divides it among the atoms, and another division would give other shares.", "zero_of_the_shifts": "The blank only adds HfO₂ to HfO₂, which should shift nothing, yet its vacuum step lies 0.26 ± 0.05 V from that of the stack with no layer, for an unknown cause. So the zero of these shifts is unsure by about that much, and those from the blank were mostly more negative than the measured ones.", "threshold_shift_of_all_cells_V": {"mean": -1.178, "standard_error": 0.075, "cells": 127, "mean_from_the_stack_with_no_layer": -0.917}, "r2SCAN": {"vacuum_step_hafnia_less_silica_eV": -1.322, "slab_gap_eV": 3.607, "highest_filled_state_shares": {"O": 0.95, "Si": 0.04, "Hf": 0.0, "Ca": 0.0, "Sr": 0.02}, "lowest_empty_state_shares": {"O": 0.6, "Si": 0.12, "Hf": 0.08, "Ca": 0.04, "Sr": 0.17}, "threshold_shift_V": -0.296, "largest_force_left_eV_per_angstrom": 0.063, "dopants": {"Ca": {"effective_coordination_number": 5.52, "oxygen_bond_angstrom": 2.348, "share_of_its_oxygens_on_Si": 0.53, "share_of_its_oxygens_on_Hf": 0.47}, "Sr": {"effective_coordination_number": 4.06, "oxygen_bond_angstrom": 2.466, "share_of_its_oxygens_on_Si": 0.65, "share_of_its_oxygens_on_Hf": 0.47}}, "Si_O_Si_bridges": 42, "oxygens_on_one_Si": 12, "O_O_bonds": 0}, "structure_from_the_learned_potentials": {"cell_angstrom": [10.5, 10.5, 29.0], "elements": "O O O O O O Si Si O Si Si O Si Si O O O Si O O O O O Si O Si O O O O O O Si O O Si Si Si O Si O O O O Si O O O Si O O Si Si Si O Si O O O Si O Si O O O Si O O O Si O O O Hf O Hf O O Hf O O O O O Hf Hf O O O O O O Hf O Hf O O O O Hf O O O O O O Hf Hf Hf Hf O O Hf O O O Hf Hf O O O Hf O O O Hf Hf Hf O Hf O O O Hf Hf O O Hf O O O O O Hf O Ca O O Ca Sr O Sr O O O Ca Sr Ca O Sr", "tags": "0100101101011100000011111000011001011101100101010000111000100011111111112112211222121222121121121111222111121211222221222121222221211211121121111111111111111111", "positions_angstrom": [[6.141, 8.973, 7.486], [9.802, 2.714, 16.708], [9.391, 1.949, 9.246], [10.166, 5.298, 6.44], [0.802, 7.792, 10.128], [6.963, 2.756, 8.598], [8.272, 3.333, 9.535], [1.432, 8.178, 11.578], [1.742, 6.793, 5.668], [2.713, 5.401, 12.343], [8.683, 5.002, 7.046], [8.626, 0.605, 11.413], [6.524, 1.066, 14.084], [0.231, 4.678, 14.28], [5.403, 3.307, 6.64], [3.148, 7.397, 7.844], [1.824, 9.548, 8.169], [3.17, 6.574, 6.44], [3.683, 3.306, 8.618], [4.172, 9.455, 9.235], [5.884, 7.66, 13.216], [6.442, 10.076, 13.344], [8.628, 6.242, 11.732], [2.851, 3.154, 10.022], [7.211, 6.719, 9.484], [0.199, 6.823, 6.19], [8.494, 9.266, 6.762], [4.538, 7.1, 5.712], [6.724, 8.22, 5.19], [3.202, 1.688, 10.813], [0.678, 1.387, 11.325], [7.877, 6.436, 6.824], [0.592, 8.653, 8.756], [1.293, 3.156, 9.612], [10.077, 9.801, 9.239], [8.796, 10.225, 10.121], [9.96, 7.6, 14.036], [5.538, 6.108, 12.856], [7.638, 0.006, 9.0], [8.176, 7.198, 10.645], [4.046, 5.537, 13.29], [3.407, 5.007, 6.692], [8.854, 4.558, 8.619], [9.403, 3.502, 10.938], [5.357, 8.448, 6.129], [5.275, 1.261, 15.094], [4.016, 9.436, 6.471], [2.279, 0.882, 13.344], [8.147, 7.855, 5.98], [7.968, 3.675, 6.36], [6.979, 1.038, 6.653], [7.304, 10.127, 7.474], [2.146, 0.764, 11.765], [6.232, 5.46, 9.882], [7.065, 4.18, 10.459], [4.506, 4.257, 7.607], [0.11, 7.644, 7.592], [5.345, 5.358, 8.52], [5.482, 5.987, 11.232], [3.329, 9.028, 7.919], [9.567, 7.525, 5.212], [6.842, 2.643, 6.988], [6.568, 2.341, 13.122], [8.499, 8.366, 13.931], [2.414, 6.925, 11.882], [6.883, 8.653, 14.093], [3.056, 4.367, 11.109], [0.249, 7.872, 15.434], [8.278, 8.746, 10.717], [10.498, 2.474, 10.296], [0.331, 8.289, 12.785], [2.163, 9.646, 11.43], [10.354, 3.593, 23.808], [1.954, 6.539, 16.303], [3.295, 7.856, 20.082], [10.352, 10.284, 22.282], [5.103, 9.165, 21.995], [6.853, 5.2, 20.163], [8.663, 6.492, 19.723], [5.102, 6.443, 21.796], [5.103, 3.914, 21.986], [6.851, 3.594, 23.805], [3.258, 2.548, 19.922], [8.602, 9.169, 21.989], [4.937, 1.375, 19.648], [6.853, 5.032, 22.276], [10.355, 6.4, 23.747], [10.35, 1.15, 23.759], [7.714, 2.546, 18.699], [1.602, 9.164, 21.99], [10.419, 5.232, 20.151], [3.448, 5.091, 16.406], [1.602, 7.691, 23.379], [3.324, 0.05, 20.193], [3.4, 4.138, 18.377], [8.604, 3.919, 21.993], [8.491, 0.245, 17.806], [1.851, 0.116, 17.972], [3.197, 7.837, 15.484], [3.302, 9.262, 18.606], [5.11, 1.193, 21.798], [8.603, 6.446, 21.793], [3.35, 8.84, 23.81], [6.803, 0.287, 20.101], [4.819, 8.057, 18.04], [1.582, 4.808, 13.316], [8.085, 1.965, 16.667], [1.603, 2.445, 23.384], [1.508, 6.741, 19.709], [5.102, 7.693, 23.382], [3.403, 5.324, 20.033], [7.057, 7.689, 19.41], [10.355, 5.03, 22.276], [3.353, 6.397, 23.751], [1.607, 6.441, 21.793], [10.351, 8.841, 23.806], [3.353, 10.278, 22.281], [8.713, 1.095, 19.708], [6.852, 6.4, 23.75], [6.853, 8.842, 23.808], [8.604, 1.198, 21.798], [1.582, 1.446, 19.525], [1.605, 3.912, 21.989], [10.209, 7.709, 19.423], [3.354, 3.591, 23.806], [3.354, 5.03, 22.276], [8.602, 7.696, 23.378], [5.104, 2.446, 23.38], [3.355, 1.149, 23.751], [6.805, 4.278, 18.259], [1.599, 1.192, 21.801], [1.534, 5.45, 18.159], [9.921, 3.37, 13.883], [6.853, 10.284, 22.283], [0.024, 3.993, 18.074], [10.401, 0.031, 20.102], [6.913, 3.586, 16.337], [8.603, 2.446, 23.385], [4.748, 0.185, 18.054], [5.144, 3.016, 18.431], [6.857, 1.151, 23.758], [8.684, 5.231, 18.104], [6.491, 8.597, 15.644], [5.15, 6.813, 19.667], [1.795, 2.93, 17.974], [6.614, 9.387, 17.902], [9.805, 5.99, 13.896], [5.264, 5.563, 18.092], [5.077, 6.827, 16.104], [5.525, 0.156, 10.568], [0.652, 4.946, 15.82], [9.888, 1.01, 13.416], [6.448, 5.224, 13.813], [10.279, 2.514, 19.49], [1.896, 7.871, 17.902], [8.13, 4.203, 12.698], [3.386, 10.313, 15.251], [5.197, 3.573, 14.77], [7.945, 0.938, 14.936], [10.404, 9.246, 17.574]]}, "structure_after_r2SCAN": {"cell_angstrom": [10.5, 10.5, 29.0], "elements": "O O O O O O Si Si O Si Si O Si Si O O O Si O O O O O Si O Si O O O O O O Si O O Si Si Si O Si O O O O Si O O O Si O O Si Si Si O Si O O O Si O Si O O O Si O O O Si O O O Hf O Hf O O Hf O O O O O Hf Hf O O O O O O Hf O Hf O O O O Hf O O O O O O Hf Hf Hf Hf O O Hf O O O Hf Hf O O O Hf O O O Hf Hf Hf O Hf O O O Hf Hf O O Hf O O O O O Hf O Ca O O Ca Sr O Sr O O O Ca Sr Ca O Sr", "tags": "0100101101011100000011111000011001011101100101010000111000100011111111112112211222121222121121121111222111121211222221222121222221211211121121111111111111111111", "positions_angstrom": [[6.141, 8.973, 7.486], [9.848, 2.682, 16.521], [9.391, 1.949, 9.246], [10.166, 5.298, 6.44], [0.813, 7.774, 10.104], [6.963, 2.756, 8.598], [8.274, 3.335, 9.531], [1.447, 8.192, 11.537], [1.742, 6.793, 5.668], [2.719, 5.439, 12.287], [8.683, 5.002, 7.046], [8.657, 0.615, 11.416], [6.506, 1.128, 13.902], [0.21, 4.697, 14.185], [5.403, 3.307, 6.64], [3.148, 7.397, 7.844], [1.824, 9.548, 8.169], [3.17, 6.574, 6.44], [3.683, 3.306, 8.618], [4.172, 9.455, 9.235], [5.896, 7.683, 13.118], [6.403, 10.111, 13.198], [8.514, 6.252, 11.754], [2.839, 3.169, 10.006], [7.21, 6.737, 9.461], [0.199, 6.823, 6.19], [8.494, 9.266, 6.762], [4.538, 7.1, 5.712], [6.724, 8.22, 5.19], [3.204, 1.711, 10.794], [0.693, 1.398, 11.296], [7.877, 6.436, 6.824], [0.592, 8.653, 8.756], [1.282, 3.173, 9.598], [10.077, 9.801, 9.239], [8.803, 10.235, 10.122], [9.944, 7.614, 13.957], [5.534, 6.125, 12.806], [7.638, 0.006, 9.0], [8.133, 7.221, 10.653], [4.045, 5.546, 13.236], [3.407, 5.007, 6.692], [8.854, 4.558, 8.619], [9.4, 3.519, 10.924], [5.357, 8.448, 6.129], [5.296, 1.321, 14.956], [4.016, 9.436, 6.471], [2.285, 0.886, 13.308], [8.147, 7.855, 5.98], [7.968, 3.675, 6.36], [6.979, 1.038, 6.653], [7.304, 10.127, 7.474], [2.155, 0.774, 11.728], [6.24, 5.471, 9.865], [7.063, 4.188, 10.438], [4.506, 4.257, 7.607], [0.11, 7.644, 7.592], [5.345, 5.358, 8.52], [5.462, 5.99, 11.19], [3.329, 9.028, 7.919], [9.567, 7.525, 5.212], [6.842, 2.643, 6.988], [6.47, 2.358, 12.891], [8.497, 8.41, 13.866], [2.462, 6.973, 11.845], [6.878, 8.71, 13.969], [3.047, 4.396, 11.066], [0.27, 7.873, 15.336], [8.282, 8.762, 10.722], [10.493, 2.488, 10.288], [0.321, 8.288, 12.714], [2.16, 9.663, 11.388], [10.42, 3.634, 23.607], [1.997, 6.542, 16.137], [3.357, 7.889, 19.912], [10.418, 10.324, 22.081], [5.169, 9.206, 21.794], [6.918, 5.224, 19.961], [8.728, 6.5, 19.523], [5.168, 6.484, 21.595], [5.169, 3.954, 21.785], [6.917, 3.634, 23.604], [3.32, 2.58, 19.714], [8.668, 9.209, 21.788], [5.007, 1.396, 19.445], [6.918, 5.072, 22.075], [10.421, 6.44, 23.546], [10.416, 1.19, 23.558], [7.754, 2.568, 18.518], [1.668, 9.204, 21.79], [10.485, 5.258, 19.952], [3.492, 5.065, 16.208], [1.668, 7.732, 23.178], [3.395, 0.09, 19.998], [3.459, 4.147, 18.209], [8.669, 3.959, 21.792], [8.545, 0.265, 17.608], [1.926, 0.138, 17.78], [3.242, 7.795, 15.294], [3.365, 9.279, 18.435], [5.176, 1.233, 21.597], [8.668, 6.486, 21.592], [3.416, 8.88, 23.609], [6.86, 0.308, 19.901], [4.875, 8.072, 17.86], [1.561, 4.87, 13.238], [8.113, 1.984, 16.487], [1.668, 2.485, 23.183], [1.573, 6.763, 19.523], [5.168, 7.733, 23.181], [3.474, 5.354, 19.851], [7.124, 7.701, 19.213], [10.421, 5.07, 22.075], [3.419, 6.437, 23.55], [1.673, 6.481, 21.592], [10.417, 8.881, 23.605], [3.418, 10.318, 22.08], [8.778, 1.126, 19.509], [6.918, 6.44, 23.549], [6.919, 8.882, 23.607], [8.67, 1.239, 21.597], [1.636, 1.476, 19.325], [1.67, 3.952, 21.788], [10.271, 7.722, 19.229], [3.42, 3.631, 23.606], [3.42, 5.07, 22.076], [8.668, 7.736, 23.177], [5.17, 2.486, 23.179], [3.421, 1.189, 23.55], [6.866, 4.302, 18.053], [1.665, 1.232, 21.6], [1.622, 5.459, 17.987], [9.919, 3.387, 13.778], [6.919, 10.324, 22.082], [0.088, 4.018, 17.848], [10.469, 0.061, 19.894], [6.969, 3.614, 16.147], [8.669, 2.486, 23.184], [4.805, 0.204, 17.858], [5.208, 3.033, 18.231], [6.923, 1.192, 23.558], [8.752, 5.237, 17.905], [6.446, 8.692, 15.506], [5.211, 6.829, 19.476], [1.849, 2.947, 17.783], [6.678, 9.407, 17.742], [9.775, 6.007, 13.849], [5.314, 5.574, 17.898], [5.138, 6.825, 15.924], [5.535, 0.21, 10.55], [0.653, 4.933, 15.726], [9.975, 1.011, 13.394], [6.42, 5.264, 13.807], [10.329, 2.538, 19.275], [1.968, 7.887, 17.719], [8.071, 4.18, 12.675], [3.523, 10.262, 15.132], [5.107, 3.613, 14.72], [7.939, 1.02, 14.72], [10.472, 9.286, 17.428]]}, "run_times": ["melt and quench of 2 cells with the learned potential PET-MAD, 64 runs (160 atoms): 1,929 to 5,325 s each on 4 vCPUs (AMD EPYC, Intel Xeon).", "r²SCAN relaxation, 127 runs (160 atoms): 106 to 887 s each on 16 vCPUs (AMD EPYC, Intel Xeon).", "HSE06 single point, 4 runs (160 atoms): 398 to 723 s each on 16 vCPUs (AMD EPYC, Intel Xeon)."]}